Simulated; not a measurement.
{"guest": "H", "face": "Cu(100)", "about": "H on the face and between the atoms under it. That bears on whether it gathers at the face of a growing film of Cu, or is buried in it.", "coverage": "1 H atom in the cell, or 1.7 on each nm²", "method": "Plane-wave PAW DFT in VASP 6.6.1, with its usual datasets at 450 eV. rev-vdW-DF2 made the structures, from the proposals of the learned potential PET-MAD. RPBE, BEEF-vdW and r²SCAN+rVV10 are single points on those, with all lengths scaled to each one's own lattice. The face is an ideal one, in a small cell with no other defect, and energies are electronic unless they say otherwise. The slab is Cu63, 10.8 Å thick with its lowest 18 atoms held, in a cell of 0.59 nm² by 24.3 Å. Its k-mesh is 3×3 for structures and 7×7 for energies, which are extrapolated from a Gaussian smearing of 0.2 eV, and have a dipole correction. The slab's runs have no spin, and each state was tested for a magnet from one start in rev-vdW-DF2. Against rev-vdW-DF2's, lengths are +2.0% in RPBE, +1.6% in BEEF-vdW, -1.0% in r²SCAN+rVV10. A depth is measured from the surface that a ball of radius 4 Å traces as it rolls over the film's nuclei. An atom is on the face where that is negative, shallow down to 2.15 Å, and deep from there to 4.3 Å.", "search": "PET-MAD relaxed 88 starts of the atom, on the face and under it, and found 8 minima that leave the other atoms on their sites. DFT relaxed the lowest few of each zone. A zone's state is the lowest that ended there. Any structure in which whole planes of the film had slid was set aside, even if lower, since these values are for the unfaulted film. PET-MAD then tried 13 bands between near minima, and 48 pushes of the atom. A top is the highest saddle that DFT converged on the lowest route that was found between two states, and was followed down on both sides. A route may begin at any site on the face whose depth is less than −0.8 Å, since moves along the face are taken to be easier. A lower state or route may exist, and a hop this near the face needn't have the bulk's barrier.", "known_errors": ["Our check against measurements, mostly quoted ones, had only lone atoms in pure metals, with no halogen and only two on a lattice site. It added the interstitials' zero-point energies. For the deepest H's energy against the enthalpy of solution in the bulk, in 14 cases (H), rev-vdW-DF2 was off by a mean 0.11 eV (24% of their mean size), and by 21% in the changes between them, which met our mark. The first figure is 42% in RPBE, 52% in BEEF-vdW and 23% in r²SCAN+rVV10. For the face's state against the deepest, beside the enthalpy of segregation, in 15 cases (C, S, Si and H), rev-vdW-DF2 was off by a mean 0.29 eV (23% of their mean size), and by 56% in the changes between them, which missed our mark. The first figure is 25% in RPBE, 25% in BEEF-vdW and 30% in r²SCAN+rVV10. Those on a lattice site were off by 0.70 eV (50%) and 0.75 eV (79%), against measurements that we had marked beforehand as weak.", "For the barriers against measured ones, most of which are of diffusion in the bulk and were set beside the inner hop's, in 15 cases (C, H, N and O), rev-vdW-DF2 was off by a mean 0.24 eV (18% of their mean size), and by 34% in the changes between them, which missed our mark. The first figure is 17% in RPBE, 19% in BEEF-vdW and 19% in r²SCAN+rVV10.", "In random samples, the differences between a case's states and tops moved by a mean 0.01 eV (1% of their mean size) and at most 0.10 eV, in 174 cases, with two more k-points each way in rev-vdW-DF2. Lone atoms' formation energies then moved by a mean 0.01 eV (1% of their mean size) and at most 0.14 eV, in 171 cases. The Bader charges' grid wasn't tested.", "Our DFT code, a second code with its own datasets, differed on the energies between states and tops by a mean 0.02 eV (1% of their mean size) and at most 0.14 eV, in 122 cases, and in r²SCAN+rVV10 by a mean 0.02 eV (1% of their mean size) and at most 0.15 eV, in 122 cases. It didn't repeat the formation energies.", "On lattice sites, a larger slab moved those differences in rev-vdW-DF2 by a mean 0.11 eV (13% of their mean size) and at most 0.53 eV, in 18 cases, and the formation energies by a mean 0.09 eV (5% of their mean size) and at most 0.59 eV, in 20 cases.", "Between the atoms, a larger slab moved those differences in rev-vdW-DF2 by a mean 0.08 eV (4% of their mean size) and at most 0.37 eV, in 9 cases, and the formation energies by a mean 0.05 eV (4% of their mean size) and at most 0.20 eV, in 9 cases.", "With three times the starts, on the same potential, 1 of 119 states and 1 of 15 tops were new or over 0.05 eV lower."], "states": {"on the face": {"formation_energy_eV": {"from": "½ H2, in the gas", "rev-vdW-DF2": -0.1, "RPBE": 0.05, "BEEF-vdW": 0.13, "r²SCAN+rVV10": -0.25, "range": "0.38 eV, 287% of their mean size", "signs": "differ"}, "in_rev-vdW-DF2": {"depth_Å": -1.01, "height_over_the_clean_face's_outermost_atoms_Å": 0.64, "nearest_neighbours_Å": {"Cu": [1.87, 1.88, 1.88, 1.89]}, "bader_charge_e": -0.25, "largest_move_of_a_film_atom_Å": 0.06, "strain_energy_of_the_film_without_its_guests_on_the_structures_mesh_eV": 0.04, "wavenumbers_cm-1": "463 473 667", "it_and_its_neighbours_Å": "H 0.00 0.00 0.64; Cu 1.26 -1.26 0.05; Cu -1.26 -1.25 0.05; Cu 1.26 1.27 0.05; Cu -1.27 1.27 0.05"}}, "shallow": {"formation_energy_eV": {"from": "½ H2, in the gas", "rev-vdW-DF2": 0.61, "RPBE": 0.7, "BEEF-vdW": 0.77, "r²SCAN+rVV10": 0.57, "range": "0.20 eV, 30% of their mean size", "signs": "agree"}, "energy_over_that_on_the_face_eV": {"rev-vdW-DF2": 0.7, "RPBE": 0.65, "BEEF-vdW": 0.64, "r²SCAN+rVV10": 0.82, "range": "0.18 eV, 26% of their mean size", "signs": "agree"}, "in_rev-vdW-DF2": {"depth_Å": 1.8, "height_over_the_clean_face's_outermost_atoms_Å": -1.83, "nearest_neighbours_Å": {"Cu": [1.76, 1.84, 1.84, 1.84, 1.84, 1.95]}, "bader_charge_e": -0.21, "largest_move_of_a_film_atom_Å": 0.11, "strain_energy_of_the_film_without_its_guests_on_the_structures_mesh_eV": 0.07, "wavenumbers_cm-1": "663 669 782", "it_and_its_neighbours_Å": "H 0.00 0.00 -1.83; Cu 0.00 0.00 -3.59; Cu 1.30 1.30 -1.72; Cu -1.30 1.30 -1.72; Cu 1.30 -1.30 -1.72; Cu -1.30 -1.30 -1.72; Cu 0.00 0.00 0.11"}}, "deep": {"formation_energy_eV": {"from": "½ H2, in the gas", "rev-vdW-DF2": 0.44, "RPBE": 0.54, "BEEF-vdW": 0.6, "r²SCAN+rVV10": 0.4, "range": "0.20 eV, 40% of their mean size", "signs": "agree"}, "energy_over_that_on_the_face_eV": {"rev-vdW-DF2": 0.54, "RPBE": 0.49, "BEEF-vdW": 0.48, "r²SCAN+rVV10": 0.65, "range": "0.17 eV, 31% of their mean size", "signs": "agree"}, "in_rev-vdW-DF2": {"depth_Å": 3.14, "height_over_the_clean_face's_outermost_atoms_Å": -3.52, "nearest_neighbours_Å": {"Cu": [1.84, 1.85, 1.85, 1.85, 1.85, 1.86]}, "bader_charge_e": -0.22, "largest_move_of_a_film_atom_Å": 0.08, "strain_energy_of_the_film_without_its_guests_on_the_structures_mesh_eV": 0.07, "wavenumbers_cm-1": "675 706 710", "it_and_its_neighbours_Å": "H 0.00 0.00 -3.52; Cu 1.30 -1.30 -3.53; Cu 0.00 0.00 -1.67; Cu 1.30 1.31 -3.53; Cu -1.31 -1.30 -3.53; Cu -1.31 1.31 -3.52; Cu 0.00 0.00 -5.38"}}}, "barriers": {"rates": "By transition-state theory for one atom, at kT/h over the highest in free energy of the top and the two states, with no tunnelling or count of equivalent paths. Only that atom vibrates, harmonically and as in rev-vdW-DF2, with modes under 50 cm⁻¹ raised to that. At a top it has the two modes across its own motion.", "°C": [200, 300, 400], "from the face to the shallow state": {"route": "PET-MAD's route has 1 saddle.", "inward": {"barrier_eV": {"rev-vdW-DF2": 1.0, "RPBE": 0.95, "BEEF-vdW": 0.93, "r²SCAN+rVV10": 1.15, "range": "0.22 eV, 22% of their mean size"}, "rev-vdW-DF2_zero_point_change_to_the_top_eV": 0.05, "rev-vdW-DF2_prefactor_at_300_°C_per_s": "5.1e+12", "log10_rate_constant_per_s": {"rev-vdW-DF2": [1.5, 3.4, 4.8], "RPBE": [2.0, 3.9, 5.2], "BEEF-vdW": [2.2, 4.1, 5.3], "r²SCAN+rVV10": [-0.1, 2.1, 3.7], "range": [2.3, 2.0, 1.6]}}, "outward": {"barrier_eV": {"rev-vdW-DF2": 0.3, "RPBE": 0.3, "BEEF-vdW": 0.28, "r²SCAN+rVV10": 0.33, "range": "0.05 eV, 17% of their mean size"}, "rev-vdW-DF2_zero_point_change_to_the_top_eV": 0.02, "rev-vdW-DF2_prefactor_at_300_°C_per_s": "7.4e+12", "log10_rate_constant_per_s": {"rev-vdW-DF2": [9.4, 10.1, 10.5], "RPBE": [9.4, 10.0, 10.5], "BEEF-vdW": [9.6, 10.2, 10.6], "r²SCAN+rVV10": [9.1, 9.8, 10.2], "range": [0.5, 0.4, 0.4]}}, "top_in_rev-vdW-DF2": {"depth_Å": 1.08, "height_over_the_clean_face's_outermost_atoms_Å": -1.15, "nearest_neighbours_Å": {"Cu": [1.64, 1.65, 1.65]}, "bader_charge_e": -0.19, "largest_move_of_a_film_atom_Å": 0.37, "strain_energy_of_the_film_without_its_guests_on_the_structures_mesh_eV": 0.25, "wavenumbers_cm-1": "1171 1299", "it_and_its_neighbours_Å": "H 0.00 0.00 -1.15; Cu 0.02 0.82 0.27; Cu -1.35 -0.72 -1.76; Cu 1.36 -0.72 -1.75"}, "minima_on_its_two_sides_in_rev-vdW-DF2": {"outer": {"is": "shallow", "depth_Å": 0.34, "eV_against_the_top_on_the_structures_mesh": -0.28}, "inner": {"is": "shallow", "depth_Å": 1.79, "eV_against_the_top_on_the_structures_mesh": -0.28}}}, "from the shallow state to the deep state": {"route": "PET-MAD's route has 2 saddles, of which DFT tried the highest 2.", "inward": {"barrier_eV": {"rev-vdW-DF2": 0.23, "RPBE": 0.22, "BEEF-vdW": 0.2, "r²SCAN+rVV10": 0.27, "range": "0.07 eV, 30% of their mean size"}, "rev-vdW-DF2_zero_point_change_to_the_top_eV": 0.04, "rev-vdW-DF2_prefactor_at_300_°C_per_s": "7.2e+12", "log10_rate_constant_per_s": {"rev-vdW-DF2": [9.9, 10.4, 10.8], "RPBE": [10.0, 10.5, 10.9], "BEEF-vdW": [10.2, 10.7, 11.0], "r²SCAN+rVV10": [9.5, 10.1, 10.5], "range": [0.7, 0.6, 0.5]}}, "outward": {"barrier_eV": {"rev-vdW-DF2": 0.4, "RPBE": 0.38, "BEEF-vdW": 0.37, "r²SCAN+rVV10": 0.44, "range": "0.07 eV, 18% of their mean size"}, "rev-vdW-DF2_zero_point_change_to_the_top_eV": 0.04, "rev-vdW-DF2_prefactor_at_300_°C_per_s": "7.2e+12", "log10_rate_constant_per_s": {"rev-vdW-DF2": [8.2, 9.0, 9.6], "RPBE": [8.3, 9.1, 9.7], "BEEF-vdW": [8.5, 9.2, 9.8], "r²SCAN+rVV10": [7.7, 8.6, 9.3], "range": [0.8, 0.6, 0.5]}}, "top_in_rev-vdW-DF2": {"depth_Å": 2.08, "height_over_the_clean_face's_outermost_atoms_Å": -2.24, "nearest_neighbours_Å": {"Cu": [1.61, 1.62, 1.62]}, "bader_charge_e": -0.21, "largest_move_of_a_film_atom_Å": 0.17, "strain_energy_of_the_film_without_its_guests_on_the_structures_mesh_eV": 0.22, "wavenumbers_cm-1": "1332 1455", "it_and_its_neighbours_Å": "H 0.00 0.00 -2.24; Cu 0.00 -0.79 -3.64; Cu 1.37 0.62 -1.63; Cu -1.37 0.62 -1.63"}, "minima_on_its_two_sides_in_rev-vdW-DF2": {"outer": {"is": "shallow", "depth_Å": 1.8, "eV_against_the_top_on_the_structures_mesh": -0.22}, "inner": {"is": "deep", "depth_Å": 2.4, "eV_against_the_top_on_the_structures_mesh": -0.19}}}}, "run_times": ["rev-vdW-DF2 single points on a crystal at several volumes in VASP (1 atoms): 406 s on 16 vCPUs (AMD EPYC).", "RPBE single points on a crystal at several volumes in VASP (1 atoms): 24 s on 16 vCPUs (AMD EPYC).", "BEEF-vdW single points on a crystal at several volumes in VASP (1 atoms): 333 s on 16 vCPUs (AMD EPYC).", "r²SCAN+rVV10 single points on a crystal at several volumes in VASP (1 atoms): 81 s on 16 vCPUs (AMD EPYC).", "a search with the learned potential PET-MAD, 6 runs (63 to 64 atoms): 3 to 1,084 s each on 16 vCPUs (AMD EPYC).", "rev-vdW-DF2 relaxation of a slab in VASP, with the learned potential PET-MAD choosing the steps, 9 runs (63 to 64 atoms): 688 to 1,371 s each on 16 vCPUs (AMD EPYC, Intel Xeon).", "rev-vdW-DF2 single point on a slab in VASP, with Bader's charges by critic2, 7 runs (63 to 64 atoms): 1,470 to 1,826 s each on 16 vCPUs (AMD EPYC, Intel Xeon).", "RPBE, BEEF-vdW and r²SCAN+rVV10 single points on a slab in VASP, 6 runs (63 to 64 atoms): 5,183 to 10,542 s each on 16 vCPUs (AMD EPYC, Intel Xeon).", "rev-vdW-DF2 test for spin in VASP (63 atoms): 1,705 s on 16 vCPUs (AMD EPYC).", "rev-vdW-DF2 test for spin, force constants of a guest, and single point without it in VASP, 5 runs (64 atoms): 1,620 to 3,714 s each on 16 vCPUs (AMD EPYC, Intel Xeon).", "rev-vdW-DF2 search for a saddle in VASP, with the learned potential PET-MAD choosing the steps, 3 runs (64 atoms): 1,117 to 2,090 s each on 16 vCPUs (Intel Xeon).", "rev-vdW-DF2 relaxations from a saddle's two sides in VASP, with the learned potential PET-MAD choosing the steps, 2 runs (64 atoms): 1,285 to 2,046 s each on 16 vCPUs (AMD EPYC, Intel Xeon).", "rev-vdW-DF2 relaxation of a molecule, and its single points in four functionals, in VASP (2 atoms): 132 s on 16 vCPUs (AMD EPYC)."]}